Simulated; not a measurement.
{"formula": "CsNaS", "space_group": "P4/nmm", "property": "relaxed structure and formation energy", "method": {"name": "r²SCAN+rVV10", "program": "dft", "known_error": "On compounds with a large volume per atom in our tests, it missed measured formation enthalpies by 0.06 eV per atom and volumes by 1.7% on average. Its competing phases and elements may have used any of our builds. Put on one zero, their energies agreed within 0.13 meV per atom in nine of ten, but about one magnetic run in fifty ended in another state."}, "notes": ["A learned potential took the relaxation's first steps, and DFT finished it. No distortion of lower symmetry was looked for, except any that an order of spins or orbitals brings, so the crystal may be unstable against one.", "The hull is built from a list of measured and predicted phases of these elements, in the same method. Most of those were relaxed by a learned potential and then loosely by DFT, which in a few left the potential's cell as it was.", "The formation energy is relative to bcc Cs, bcc Na and orthorhombic S₈.", "The gap in r²SCAN+rVV10 is typically 20 to 30% too narrow, by our tests."], "caution": "Some of these results are doubtful; see the notes after them.", "values": {"formation_energy_eV_per_atom": -1.323, "energy_above_hull_meV_per_atom": 0, "cohesive_energy_eV_per_atom": 2.99, "band_gap_eV": 2.97, "gap_is_direct": false, "least_direct_gap_eV": 3.07, "density_g_per_cm3": 3.52, "volume_Å3_per_atom": 29.51, "magnetic_order": "none", "dimensions_of_bonding": 3, "is_polar": false, "nearest_neighbours_Å": {"Na–S": 2.81, "Cs–S": 3.56}, "neighbours": {"Cs": "5 S (1 at 3.56 and 4 at 3.59 Å) [CsS₅ square pyramid; 1 more S at 4.25 Å]", "Na": "4 S at 2.81 Å [NaS₄ tetrahedron, angles 107 to 116°]", "S": "4 Na at 2.81 Å and 5 Cs (1 at 3.56 and 4 at 3.59 Å)"}, "shortest_distances_of_other_pairs_Å": {"Na–Na": 3.37, "Cs–Na": 3.64}, "lowest_mixture_of_other_formulas": [{"formula": "Cs2S", "space_group": "Pnma", "share_of_atoms": 0.5, "formation_energy_eV_per_atom": -1.279, "structure_is_from": "the Materials Project"}, {"formula": "Na2S", "space_group": "Fm-3m", "share_of_atoms": 0.5, "formation_energy_eV_per_atom": -1.271, "structure_is_from": "the Materials Project"}], "energy_above_that_mixture_meV_per_atom": -48}, "measured": ["Measured at an unlisted temperature: a = 4.821 Å and c = 7.856 Å (Zeitschrift für Naturforschung B 48, 1737, 1993; COD 7222475). The relaxed volume is 3.0% smaller. In the measured cell, the relaxed fractional coordinates put every atom within 0.14 Å of its measured place.", "Measured: volume 30.43 Å³/atom (diffraction)."], "structure": {"origin_choice": 2, "cell": {"a": 4.763, "c": 7.806}, "sites": [["Cs", "2c", 0.25, 0.25, 0.3523], ["Na", "2a", 0.75, 0.25, 0], ["S", "2c", 0.25, 0.25, 0.8078]], "relaxed_in": "r²SCAN+rVV10", "before_relaxation": {"source": "a measured one from the Crystallography Open Database", "space_group": "P4/nmm", "origin_choice": 2, "cell": {"a": 4.821, "c": 7.856}, "sites": [["Cs", "2c", 0.25, 0.25, 0.35], ["Na", "2a", 0.75, 0.25, 0], ["S", "2c", 0.25, 0.25, 0.79]]}}, "notes_on_the_results": {"notes": ["Through its 4 S, Na shares edges with 4 Na, and corners with 4 Na (Na–S–Na 116°). That count leaves out Cs.", "Learned potentials relaxed some other structures of this formula and put them higher, and DFT didn't calculate them, so one may still be lower. The nearest is in space group Pnma, and is estimated to lie about 50 meV per atom higher.", "The relaxed crystal is itself among the listed phases, one from the Materials Project, and the Materials Project or the COD lists a sample in its space group.", "No moments survive from a start with parallel spins.", "The band gap is indirect, from Z to Γ. The least direct gap lies at a point near k = (0, 0, 0.22). Here k is in the reciprocal axes of the conventional cell."]}, "run_times": {"relaxation_and_ground_state": ["r²SCAN+rVV10 single point, 2 runs (6 atoms): 5 s (75 k-points, spin-polarised) and 6 s (216 k-points) on 4 vCPUs (AMD EPYC).", "r²SCAN+rVV10 relaxation (6 atoms, 75 k-points, 5 steps): 7 s on 4 vCPUs (AMD EPYC).", "r²SCAN+rVV10 single point with band energies, 4 runs (6 atoms, 75 k-points): from 4 s (bands at 14 k-points) to 6 s (bands at 59 k-points) on 4 vCPUs (AMD EPYC), summing to 20 s.", "Together these used 2.5 vCPU-minutes."]}}